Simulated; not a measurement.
{"formula": "ScTiGe", "space_group": "P4/nmm", "property": "orbital make-up of the electronic states", "method": {"name": "r²SCAN, with Löwdin's projections of the states", "program": "our DFT code", "known_error": "In our tests on 61 crystals, our DFT code and VASP agreed within 0.05 eV on a centre and 1 point on a share nine times in ten, but another choice of orbitals often changes a share by 10 to 60% of itself, and typically moves a centre by 0.1 eV, or by 0.3 for an early metal's d and 0.7 for a metal's p."}, "notes": ["Our DFT code projects the states on free atoms' orbitals, made orthogonal by Löwdin's method, and our own script averages over energy, so counts and shares are approximate.", "A shell's centre is the mean energy of the middle 80% of its filled states, over all its element's atoms, and its marks are the means around their 10% and 90% points. Its count includes its share of the bonds, so a formally empty shell has one too.", "Energies are from the Fermi level, and states are counted down to −17 eV. A shell may have gaps between its marks, so its centre is a mean and needn't be a level. Weight in a distant band can pull a mark far out, and the centre too.", "Densities of states are of both spins, and are converged to about 5%, except beside narrow peaks and in dips. Those at the Fermi level are averaged over about 0.1 eV, so beside a steep edge they take in its tail.", "The rest of the states lies in shells that aren't named, such as most elements' outer s, or in no orbital, as between the atoms. Most metals' empty p shells aren't projected on, so their neighbours' counts and shares take in part of that weight.", "The d shell of Sc is wide enough to take in part of the neighbours' states, so its weight in the filled states and at the Fermi level can be too high.", "The remaining notes are on the crystal's structure and ground state.", "r²SCAN can give a metal moments that are too large, or that the real one lacks, and can choose the wrong order."], "caution": "The crystal's structure or ground state is in some doubt; see the notes after the results.", "values": {"filled_shells": {"Sc 3d": {"electrons_per_atom": 1.8, "centre_eV": -1.77, "lower_mark_eV": -5.5, "upper_mark_eV": -0.3}, "Ti 3d": {"electrons_per_atom": 2.9, "centre_eV": -1.49, "lower_mark_eV": -3.8, "upper_mark_eV": -0.5}, "Ge 4s": {"electrons_per_atom": 1.4, "centre_eV": -8.85, "lower_mark_eV": -9.5, "upper_mark_eV": -6.9}, "Ge 4p": {"electrons_per_atom": 3.5, "centre_eV": -2.64, "lower_mark_eV": -4.2, "upper_mark_eV": -1.2}}, "states_at_the_fermi_level_per_eV_per_atom": 0.63, "mean_states_per_eV_per_atom_in_ranges_from_the_fermi_level": {"−1.5 to 0 eV": 0.74, "−0.3 to 0 eV": 0.45, "0 to 0.3 eV": 0.76, "0 to 1.5 eV": 0.82}, "shares_at_the_fermi_level_percent": {"Sc 3d": 58, "Ti 3d": 31, "Ge 4p": 4, "the rest": 6}, "states_at_the_fermi_level_per_eV_per_atom_of_its_element": {"Sc 3d": 1.1, "Ti 3d": 0.59, "Ge 4s": 0.003, "Ge 4p": 0.08}}, "structure": {"origin_choice": 2, "cell": {"a": 3.904, "c": 7.318}, "sites": [["Sc", "2c", 0.25, 0.25, 0.3454], ["Ti", "2a", 0.75, 0.25, 0], ["Ge", "2c", 0.25, 0.25, 0.7364]], "relaxed_in": "r²SCAN", "starting_structure": "a calculated one from the Open Quantum Materials Database"}, "ground_state": {"method": "r²SCAN", "program": "our DFT code", "energy_above_hull_meV_per_atom": 0, "magnetic_order": "antiferromagnetic", "kind_of_order_is_decided_in_this_method": false}, "notes_on_the_results": {"notes": ["Within 1.5 eV of the Fermi level the density of states, per eV and atom and averaged over about 0.1 eV, is highest (1.57) at −0.95 eV. It stays above half of that from −1.18 to −0.58 eV. Within 1.5 eV of the Fermi level it is lowest (0.33) at −0.40 eV.", "The remaining notes are on the crystal's structure and ground state.", "The magnetic order is undecided, since the lowest states are too close to rank with confidence.", "In its magnetic order, a distortion shifts atoms by up to 0.02 Å, which is averaged out in the structure that is given."]}, "run_times": {"this_property": ["Our DFT code, r²SCAN single point with density of states (24 atoms, 140 k-points, 648-point k-mesh for the density of states, spin-polarised): 6.8 min on 16 vCPUs (AMD EPYC)."]}}